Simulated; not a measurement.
{"formula": "Cd4SiS6", "space_group": "Cc", "property": "effective masses", "method": {"name": "r²SCAN without spin–orbit coupling or phonons, as the bare bands' conductivity masses, averaged over each edge's carriers at 300 K", "program": "The DFT code and BoltzTraP2 26.3.1", "known_error": "In our tests against HSE06 with spin–orbit coupling, r²SCAN's mean masses were 8% off for the electrons of 12 semiconductors and 13% off for the holes of nine, which were mostly too light."}, "notes": ["A carrier's mass is the harmonic mean over directions.", "The distance to the next band is the least at one k-point, among the states within 0.1 eV of the edge.", "The remaining notes are on the crystal's structure and ground state.", "The gap in r²SCAN is typically 20 to 30% too narrow, by our tests."], "structure": {"cell": {"a": 12.432, "b": 7.097, "c": 12.457, "beta": 110.54}, "sites": [["Cd", "4a", 0, 0.0774, 0], ["Cd", "4a", 0.1319, 0.3023, 0.3446], ["Cd", "4a", 0.3167, 0.3879, 0.6926], ["Cd", "4a", 0.3441, 0.1056, 0.0043], ["Si", "4a", 0.0674, 0.23, 0.7549], ["S", "4a", 0.1116, 0.4719, 0.6768], ["S", "4a", 0.1373, 0.0131, 0.2068], ["S", "4a", 0.1405, 0.2703, 0.9354], ["S", "4a", 0.3222, 0.2485, 0.507], ["S", "4a", 0.3863, 0.2617, 0.2031], ["S", "4a", 0.4485, 0.2707, 0.8862]], "relaxed_in": "r²SCAN", "starting_structure": "a measured one from the Crystallography Open Database"}, "values": {"electron_mass_mₑ": 0.23, "electron_masses_by_direction_mₑ": {"along b": 0.24, "across that direction": 0.23}, "electron_density_of_states_mass_mₑ": 0.23, "effective_density_of_conduction_states_at_300_K_per_cm3": 2.7e+18, "conduction_bottom_at": "Γ", "distance_to_the_next_conduction_band_eV": 1.29, "hole_mass_mₑ": 1.6, "hole_masses_by_direction_mₑ": {"at 4° from a": 1.1, "along b": 1.3, "at 4° from the normal to the ab plane": 4.4}, "hole_density_of_states_mass_mₑ": 1.9, "effective_density_of_valence_states_at_300_K_per_cm3": 6.4e+19, "valence_top_at": "Γ", "distance_to_the_next_valence_band_eV": 0.0}, "ground_state": {"method": "r²SCAN", "program": "dft", "energy_above_hull_meV_per_atom": 0, "magnetic_order": "none"}, "run_times": {"this_property": ["r²SCAN single point with band energies, 6 runs (22 atoms, 24 k-points): from 18 s (bands at 34 k-points) to 2.3 min (bands at 320 k-points) on 16 vCPUs (AMD EPYC), summing to 6.7 min.", "BoltzTraP2, band interpolation and Boltzmann transport (22 atoms, 8 bands, 649 irreducible k-points): 14 s on 4 vCPUs (Intel Xeon).", "Together these used 1.8 vCPU-hours."]}}